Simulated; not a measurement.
{"formula": "SrLu2Se4", "space_group": "Pnma", "property": "effective masses", "method": {"name": "r²SCAN+rVV10 without spin–orbit coupling or phonons, as the bare bands' conductivity masses, averaged over each edge's carriers at 300 K", "program": "The DFT code and BoltzTraP2 26.3.1", "known_error": "In our tests against HSE06 with spin–orbit coupling, r²SCAN's mean masses were 8% off for the electrons of 12 semiconductors and 13% off for the holes of nine, which were mostly too light."}, "notes": ["A carrier's mass is the harmonic mean over directions.", "The distance to the next band is the least at one k-point, among the states within 0.1 eV of the edge.", "The remaining notes are on the crystal's structure and ground state.", "The gap in r²SCAN+rVV10 is typically 20 to 30% too narrow, by our tests."], "structure": {"cell": {"a": 12.409, "b": 4.047, "c": 14.651}, "sites": [["Sr", "4c", 0.2394, 0.25, 0.1667], ["Lu", "4c", 0.0601, 0.25, 0.3894], ["Lu", "4c", 0.0832, 0.25, 0.9027], ["Se", "4c", 0.0912, 0.25, 0.5762], ["Se", "4c", 0.2957, 0.25, 0.8331], ["Se", "4c", 0.3724, 0.25, 0.5302], ["Se", "4c", 0.4718, 0.25, 0.2844]], "relaxed_in": "r²SCAN+rVV10", "starting_structure": "a calculated one from the Materials Project"}, "values": {"electron_mass_mₑ": 0.44, "electron_masses_by_direction_mₑ": {"along b": 0.24, "along c": 0.62, "along a": 1.0}, "electron_density_of_states_mass_mₑ": 0.52, "effective_density_of_conduction_states_at_300_K_per_cm3": 9.4e+18, "conduction_bottom_at": "Γ", "distance_to_the_next_conduction_band_eV": 0.3, "hole_mass_mₑ": 0.65, "hole_masses_by_direction_mₑ": {"along a": 0.3, "along c": 1.2, "along b": 2.0}, "hole_density_of_states_mass_mₑ": 1.1, "effective_density_of_valence_states_at_300_K_per_cm3": 2.7e+19, "valence_top_at": "Γ", "distance_to_the_next_valence_band_eV": 0.06}, "ground_state": {"method": "r²SCAN+rVV10", "program": "dft", "energy_above_hull_meV_per_atom": 0, "magnetic_order": "none"}, "run_times": {"this_property": ["r²SCAN+rVV10 single point with band energies, 6 runs (28 atoms, 12 k-points): from 25 s (bands at 24 k-points) to 3.9 min (bands at 320 k-points) on 16 vCPUs (AMD EPYC), summing to 13 min.", "r²SCAN+rVV10 single point with band energies (28 atoms, 12 k-points, bands at 1 k-point): 30 s on 4 vCPUs (AMD EPYC).", "BoltzTraP2, band interpolation and Boltzmann transport (28 atoms, 9 bands, 541 irreducible k-points): 11 s on 4 vCPUs (AMD EPYC).", "Together these used 3.5 vCPU-hours."]}}